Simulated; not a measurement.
{"formula": "RbPdPS4", "space_group": "I4/mcm", "property": "refractive index and optical absorption", "method": {"name": "r²SCAN+rVV10 by independent particles, moved to HSE06's gap, without excitons, local fields, phonons or spin–orbit coupling", "program": "dft", "known_error": "In our tests on 54 crystals with direct gaps over 1.2 eV, it missed the refractive index measured below the gap by 3% on average, while Abbe numbers were about a quarter too high, and absorption near the edge was often only half the measured."}, "notes": ["The onsets share the error of HSE06's gap. In our tests on nine compounds of Pd, Pt or Ir without moments, none an oxide, fluoride or chloride, HSE06 missed the measured gap by 0.3 eV on average, either way.", "Coordinates of k are in the reciprocal axes of the conventional cell.", "The remaining notes are on the crystal's structure and ground state.", "The gap in r²SCAN+rVV10 is typically 20 to 30% too narrow, by our tests."], "values": {"refractive_index_at_long_wavelengths": 2.09, "electronic_permittivity": 4.37, "refractive_index_at_589_nm": 2.2, "refractive_index_at_589_nm_by_polarisation": {"across c": 2.0, "along c": 2.57}, "birefringence_at_long_wavelengths": 0.441, "birefringence_at_589_nm": 0.57, "abbe_number": null, "onset_of_direct_absorption_at_1_per_μm_eV": 3.21, "onset_above_band_gap_eV": 0.62, "onset_of_direct_absorption_at_10_per_μm_eV": 3.36, "direct_absorption_at_589_nm_per_μm": 0, "efficiency_of_an_ideal_solar_cell_0.5_μm_thick_by_direct_absorption_percent": 2.7}, "structure": {"cell": {"a": 8.073, "c": 12.316}, "sites": [["Rb", "4a", 0, 0, 0.25], ["Pd", "4d", 0, 0.5, 0], ["P", "4b", 0, 0.5, 0.25], ["S", "16l", 0.1363, 0.6363, 0.1413]], "relaxed_in": "r²SCAN+rVV10", "starting_structure": "a calculated one, made by putting other elements into a structure from the Materials Project or the Crystallography Open Database and relaxing it with the learned potential PET-OMat"}, "ground_state": {"method": "r²SCAN+rVV10", "program": "dft", "energy_above_hull_meV_per_atom": 0, "magnetic_order": "none"}, "notes_on_the_results": {"notes": ["Every transition is moved up by 1.00 eV, which makes the least direct gap 2.75 eV, as in HSE06. The band gap in HSE06 is 2.59 eV, and without phonons nothing is absorbed between the two.", "The transition across r²SCAN+rVV10's least direct gap, at the zone-boundary point k = (0.5, 0.5, 0), is forbidden or nearly so: its Kane energy 2|p|²/m is under 0.01 eV. The first transition at that point whose mean Kane energy is 1 eV or more lies 0.92 eV higher.", "Direct absorption that is under 1 per μm, but can still matter in a thick piece, begins at the least direct gap of 2.75 eV.", "Some polarisation reaches 1 per μm at 3.20 eV, and at 3.30 eV all of them do, a spread of 0.10 eV. By axis, it is first reached at 3.30 eV across c and 3.20 eV along c.", "Up to 10 eV, the mean ε₂, smoothed by 0.1 eV, has 6 peaks, of which the lowest in energy and the most prominent are 4.7 at 4.4 eV, 3.2 at 6.0 eV, 5.6 at 7.6 eV and 5.3 at 9.4 eV.", "The mean index rises by 0.1043 from 656 to 486 nm, for an Abbe number of 11.6, which doesn't count, since the crystal absorbs at or near those wavelengths.", "Sunlight (AM1.5G) offers 5.1 mA/cm² above the band gap of 2.59 eV, of which a film 500 nm thick on a mirror, with no reflection at its front, absorbs 1.3 by direct transitions. With only the radiative loss of a perfect absorber with that gap, a film's efficiency would be 2.7%."]}, "run_times": {"this_property": ["HSE06 single point with band energies (14 atoms, 3×3×3 k-mesh, bands at 4 k-points): 17 s on 16 vCPUs (AMD EPYC).", "r²SCAN+rVV10 single point with independent-particle optics (14 atoms, 75 k-points, 138 bands, k·p interpolation between the k-points): 83 s on 4 vCPUs (Intel Xeon).", "r²SCAN+rVV10 single point with independent-particle optics (14 atoms, 75 k-points, 1 k-point for the optics, 37 empty bands): 44 s on 4 vCPUs (Intel Xeon).", "Together these used 13 vCPU-minutes."]}}